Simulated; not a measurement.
{"formula": "K3ThU2O9", "space_group": "P3m1", "property": "electric field gradients and quadrupole couplings", "method": {"name": "r²SCAN+U (U = 1 eV on uranium)", "program": "dft", "known_error": "In our tests on 74 crystals, none a known magnet or with a U, 83 quadrupole couplings lay typically 10% from the measured ones, but small ones can be far off, and in four salts with nearly degenerate d orbitals Fe's Mössbauer splittings were mostly 1.6 to 3 times too large."}, "notes": ["The gradients are for atoms at rest. Vzz is the tensor's principal value of largest size. A coupling is the size of eQVzz/h, for the isotope's tabulated quadrupole moment Q (Stone, IAEA, INDC(NDS)-0833, 2021). A site's number counts its element's sites in the structure's order.", "Spin–orbit coupling is left out, which can move the gradients at and beside Th and U. In our tests it moved some heavy elements' by next to nothing, and Bi's in Bi₂Se₃ by over half.", "We haven't compared a gradient at Th with measurement, so the known error doesn't cover it.", "The gradients are those of the magnetic state, whose order, uneven filling of the orbitals or slight distortion can give a site a gradient or an asymmetry that the structure's symmetry forbids. Where it makes a site's atoms differ, the largest is given. An NQR line leaves out the hyperfine field of that order, which would split it.", "The remaining notes are on the crystal's structure and ground state.", "The ground state's moments on uranium are the spins alone, without the orbital moments that spin–orbit coupling brings. The real moments on uranium, and their order, may be quite different, or they may vanish.", "In our tests on UO₂, CeO₂ and CeF₃, the gap in r²SCAN+U was about 1 to 3 eV too narrow (against the measured gaps in Chen and Kaltsoyannis, J. Phys. Chem. C 126, 11426, 2022; Lukens et al., Chemical Science, 2023; and Itoh et al., Journal of Luminescence, 2009).", "With spin–orbit coupling a gap in r²SCAN+U is usually too narrow, so it needn't be nearer the real one than the gap without.", "r²SCAN+U can choose the wrong magnetic order, or give one to a crystal that really has none.", "With a U, an order of the f orbitals can distort a crystal far more than it really does."], "caution": "The crystal's structure or ground state is in some doubt; see the notes after the results.", "values": {"sites": {"K1": {"Vzz_1e21_V_per_m2": 0.166, "asymmetry": 0.0, "Vzz_axis": "along c", "isotope": "39K", "quadrupole_coupling_size_MHz": 0.242, "highest_NQR_line_MHz": 0.121}, "K2": {"Vzz_1e21_V_per_m2": 0.096, "asymmetry": 0.0, "Vzz_axis": "along c", "isotope": "39K", "quadrupole_coupling_size_MHz": 0.139, "highest_NQR_line_MHz": 0.07}, "K3": {"Vzz_1e21_V_per_m2": -0.21, "asymmetry": 0.0, "Vzz_axis": "along c", "isotope": "39K", "quadrupole_coupling_size_MHz": 0.306, "highest_NQR_line_MHz": 0.153}, "Th": {"Vzz_1e21_V_per_m2": -5.84, "asymmetry": 0.0, "isotope": "229Th", "quadrupole_coupling_size_MHz": 439, "highest_NQR_line_MHz": 132}, "U1": {"Vzz_1e21_V_per_m2": null}, "U2": {"Vzz_1e21_V_per_m2": null}, "O1": {"Vzz_1e21_V_per_m2": 0.99, "asymmetry": 0.02, "isotope": "17O", "quadrupole_coupling_size_MHz": 0.615, "highest_NQR_line_MHz": 0.184}, "O2": {"Vzz_1e21_V_per_m2": 2.35, "asymmetry": 0.03, "isotope": "17O", "quadrupole_coupling_size_MHz": 1.45, "highest_NQR_line_MHz": 0.436}, "O3": {"Vzz_1e21_V_per_m2": -0.43, "asymmetry": 0.0, "isotope": "17O", "quadrupole_coupling_size_MHz": 0.267, "highest_NQR_line_MHz": 0.08}}}, "structure": {"cell": {"a": 6.169, "c": 7.564}, "sites": [["K", "1a", 0, 0, 0], ["K", "1b", "1/3", "2/3", 0.3276], ["K", "1c", "2/3", "1/3", 0.6637], ["Th", "1a", 0, 0, 0.4963], ["U", "1b", "1/3", "2/3", 0.8355], ["U", "1c", "2/3", "1/3", 0.1613], ["O", "3d", 0.1756, 0.8244, 0.678], ["O", "3d", 0.4961, 0.5039, 0.9941], ["O", "3d", 0.8273, 0.1727, 0.3217]], "relaxed_in": "r²SCAN+U (U = 1 eV on uranium)", "starting_structure": "a calculated one from the Alexandria database"}, "ground_state": {"method": "r²SCAN+U", "program": "dft", "energy_above_hull_meV_per_atom": 52, "magnetic_order": "ferromagnetic", "kind_of_order_is_decided_in_this_method": false}, "notes_on_the_results": {"notes": ["In 10²¹ V/m², Vzz comes out as +4.35 (asymmetry 0.00) at U1 and +3.8 (asymmetry 0.00) at U2. That isn't given as a value, since the f shell may be partly filled, and this calculation can't be relied on for which of its orbitals are filled.", "The remaining notes are on the crystal's structure and ground state.", "The crystal's structure is within 0.1 Å of space group P-3m1.", "The crystal's relaxation began in space group P-3m1 with 15 atoms in the primitive cell, and didn't keep that symmetry.", "The magnetic order is undecided, since the lowest states are too close to rank with confidence.", "The electrons with a U may settle in several states, and this is the lowest that a search found in this cell."]}, "run_times": {"this_property": ["r²SCAN+U single point with electric field gradients (15 atoms, 144 k-points, spin-polarised): 2.4 min on 4 vCPUs (Intel Xeon)."]}}